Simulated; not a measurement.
{"series": "The resistivity of foreign atoms on the Al site of TiAl", "what_changes": "the foreign element", "about": "These values are gathered from the members' own records, and the series may have further members that aren't given here. A pair of members is compared in the methods that have both. The methods disagree on it if two put it in opposite orders, each by more than any stated margin, and it's otherwise too close to tell if one is within that margin. Signs are counted likewise. A percentage is null where the mean size is within the margin. Agreement between methods doesn't show that they're right.", "quantities": [{"quantity": "the added resistivity in the dilute limit, in µΩ·cm per at.%, as a mean over directions", "methods_and_checks": ["The cold residual resistivity of a lone relaxed defect, by plane-wave PAW DFT, with no spin–orbit coupling. This method passed its lab check on elemental metals. The main method differed from the measured residual resistivities of 67 solutes and vacancies, in 12 elemental metals, by 30% on average, where our limit for passing is 35%. The 6 vacancies were off by a factor of 1.6 on average (5 too high), and the 12 solutes in cobalt by a factor of 1.6 on average (11 too low). The worst was a magnetic solute, too low by a factor of 4.9 in r²SCAN, but within a quarter in three other functionals. The main method differed from 6 less certain values, among them Ru's only two, by a factor of 2.3 on average. We found no measurement for Rh, Ir or a compound."], "members": [{"member": "H bound to a vacancy on the Al site"}, {"member": "C begun on the Al site, with a host atom displaced"}, {"member": "O bound to a vacancy on the Al site"}, {"member": "F bound to a vacancy on the Al site"}, {"member": "Mg"}, {"member": "Si"}, {"member": "Cl bound to a vacancy on the Al site"}, {"member": "Co"}, {"member": "Ni"}, {"member": "Cu"}, {"member": "Ru"}, {"member": "W"}]}]}